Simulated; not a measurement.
{"what": "The least recoil energy that knocks Cl off a surface, as in sputtering and in the ion step of plasma atomic layer etching", "surface": "Si(100)-(2×1), with one H on each dimer atom, then modified (added HCl: 1 in the cell, or 0.8 per nm²)", "kick": "It's given to the Cl atom, along the outward normal.", "series": "Other records change the material, its ending, the modifier, its coverage, the kicked atoms or the angle.", "method": "Born–Oppenheimer molecular dynamics in plane-wave PAW DFT, with r²SCAN in VASP, a cutoff of 400 eV and no dipole correction. It has a shifted 2×2 mesh, Gaussian smearing of 0.08 eV, whose free energy it follows, and the PAW files Cl, H and Si.", "search": "The kicked atoms are given one common velocity, and the rest start still, at 0 K. Velocity Verlet moves them on VASP's forces, with no thermostat and a time step that keeps each move under about 0.1 Å. As bonds stretch, the electrons are solved again from spin-polarised starts, and a lower state is taken. A trial near the threshold then goes back to about where that state became the lower. The energy that it still gains is added to the outward motion of the kicked atoms and their ligands. A trial ends once the leading atom has turned back, or has come clear, with whatever it carries, by 2.5 Å more than the covalent radii's sum and at least 4 Å, or by 0.8 Å less once it's over the whole slab and pulled by under 0.2 eV/Å. One that does neither in 1.6 ps or 700 steps, or that nears the slab's next image, counts as not leaving. One that is clear counts as leaving if it has energy to spare. That is its kinetic energy along the normal, less the binding that remains and the numerical drift of the total energy, of which a hot molecule, or one with atoms that weren't kicked, is charged only its rise's share. The binding comes from the slab and the fragment calculated apart, each neutral and as it stands. Kicks are tried until one that takes it off and one that doesn't lie within 6%. That assumes that a stronger kick never does less, which can fail where the atom runs into others or can take them with it. Where that seemed likely, a weaker kick was tried too.", "limits": "This is one site and one direction, and counts only the first flight. What leaves is taken to be neutral, and the electrons stay in their lowest state that was found. Their total spin is free to change, which a real flight may be too quick for, and would then cost more. There are no vibrations, which would spread the threshold, and no spin–orbit coupling, which would lower it for a heavy open-shell atom. It isn't the ion energy at which sputtering begins, since an ion passes on only part of its energy, and that has to be turned outwards.", "check_against_measurements": "Three thresholds in r²SCAN were checked against electron-beam damage. A threshold's largest part is the energy to free an atom, which was checked by 24 elements' cohesive energies, without zero-point or spin–orbit terms. In r²SCAN those are a mean of 0.36 eV (6%) off, and the differences between elements 0.51 eV (25%), of which 94% have the right sign. The three thresholds meet the marks that were set beforehand, but those differences miss theirs, of 20%, so a comparison between elemental solids is rough. Its bonds to other elements weren't checked.", "slab": "ClH₂₅Si₅₆, over 118 Å². The slab was cut from the bulk crystal, with 7 atomic layers and an H-capped back. The lowest 2 layers and their H are held. Of the surface before its modification: This is the flat monohydride, whereas a wafer that was last cleaned in HF is rougher and richer in H. The modified layer is the lowest, in r²SCAN+rVV10 in our DFT code, of those that learned potentials proposed after 3,954 trial structures. A plasma leaves a layer that is less ordered, and often thicker. Its lattice is r²SCAN+rVV10's, from our DFT code. Its free atoms were relaxed in r²SCAN in VASP, to a largest force of 0.03 eV/Å.", "threshold_in_r²SCAN": {"eV": 4.93, "between_eV": [4.753, 5.014], "found": "where the spare energy vanishes, by interpolation", "the_Cl_leaves_just_above_it_as": "Cl", "ratio_to_the_frozen_removal_energy": 1.19}, "the_kicked_atoms": {"about": "In r²SCAN, before the kick. Bonds are judged by distance, up to 1.25 times the covalent radii's sum, but none is counted between a compound's cations, and only one for an H on a non-metal. Bader's charges scatter by about 0.1 e between like atoms, and divide a bond between the host's own atoms unreliably.", "kicked_mass_Da": 35.5, "depth_of_the_Cl_under_the_highest_atom_Å": 0.0, "bonds_to_the_rest_Å": {"Cl–Si": [2.08]}, "Bader_charges_e": {"the_kicked_Cl": -0.76, "mean_of_the_atoms_that_hold_it": {"Si": 0.57}}, "the_slab's_gap_on_these_k_points_eV": 1.74}, "frozen_removal_energy": {"about": "The energy to take the kicked atoms far away with every atom frozen, theirs and the slab's, as single points on the r²SCAN structure. The slab and the free atoms are each neutral, and each the lowest that a few starting spins led to. The other methods start from r²SCAN's electronic states, and only rVV10 has long-range dispersion. Nothing relaxes, so it's more than a desorption energy.", "eV": {"r²SCAN": 4.14, "r²SCAN+rVV10": 4.23, "PBEsol": 4.41, "RPBE": 3.91, "HSE06": 4.16}, "the_methods": "agree that it costs energy", "spread_eV": 0.49, "spread_%_of_r²SCAN's": 11.9, "moments_in_r²SCAN_μB": {"free Cl": 1, "the slab that is left": 1.0}}, "trials_in_r²SCAN": [{"kick_eV": 4.753, "outcome": "Cl comes clear, but would fall back", "after_fs": 115, "steps_calculated": 54, "highest_rise_Å": 2.9, "kinetic_energy_along_the_normal_eV": 0.26, "binding_that_remains_eV": 0.48, "spare_eV": -0.26, "gained_by_changes_of_spin_state_eV": 0.02, "drift_of_the_total_energy_%_of_the_kick": 0.8}, {"kick_eV": 5.014, "outcome": "Cl leaves", "after_fs": 102, "steps_calculated": 48, "highest_rise_Å": 2.99, "kinetic_energy_along_the_normal_eV": 0.58, "binding_that_remains_eV": 0.41, "spare_eV": 0.13, "gained_by_changes_of_spin_state_eV": 0.02, "drift_of_the_total_energy_%_of_the_kick": 0.8}, {"kick_eV": 6.09, "outcome": "Cl leaves", "after_fs": 74, "steps_calculated": 37, "highest_rise_Å": 3.02, "kinetic_energy_along_the_normal_eV": 1.84, "binding_that_remains_eV": 0.36, "spare_eV": 1.44, "gained_by_changes_of_spin_state_eV": 0.02, "drift_of_the_total_energy_%_of_the_kick": 0.7}], "the_slowest_flight_that_left": {"about": "In r²SCAN, after the kick of 5.014 eV. The rise, the kinetic energy and the pull are along the normal, for the centre of mass of the kicked atoms with any ligands that hung on them, less any that have broken away. Their moment is that within the PAW spheres, which hold only part of it.", "columns": ["fs", "rise_Å", "kinetic_energy_eV", "the_cell's_potential_energy_eV", "pull_back_eV_per_Å", "moment_μB"], "rows": [[10.17, 0.51, 4.12, 0.86, 2.49, 0.0], [22.44, 1.04, 2.83, 2.0, 2.25, 0.0], [35.64, 1.51, 1.88, 2.88, 1.82, 0.0], [53.24, 2.0, 1.13, 3.65, 1.13, 0.32], [77.44, 2.54, 0.72, 4.0, 0.46, 0.44]], "hardest_pull_eV_per_Å": 2.51, "at_a_rise_of_Å": 0.6, "as_Cl_comes_clear": {"angle_from_the_normal_deg": 19, "kinetic_energy_of_its_sideways_motion_eV": 0.07, "kinetic_energy_of_the_slab_eV": 0.29, "largest_move_of_an_atom_of_the_slab_Å": 0.29}}, "least_energy_of_a_particle_that_could_give_the_kick": {"about": "By the kinematics of one elastic head-on collision, from the r²SCAN threshold. They hold only for one direct hit from behind the atom, as by an electron that has crossed a thin foil, and aren't thresholds for a plasma's ions.", "an_ion_eV": {"He": 13.5, "Ne": 5.33, "Ar": 4.95, "Kr": 5.9, "Xe": 7.36}, "an_electron_keV": 74.2}, "tests_of_the_method": {"The frozen removal energy in r²SCAN on a Γ-centred 3×3 mesh": {"eV": 4.14, "difference_eV": 0.0, "difference_%": 0.0}, "The frozen removal energy in r²SCAN with harder or semicore PAW files at 600 eV": {"eV": 4.18, "difference_eV": 0.04, "difference_%": 1.0}}, "structure": {"about": "In Å, with atoms counted from 0.", "cell": [[10.872, 0.0, 0.0], [0.0, 10.872, 0.0], [0.0, 0.0, 24.8]], "symbols": ["Si", "Si", "Si", "Si", "Si", "Si", "Si", "Si", "Si", "Si", "Si", "Si", "Si", "Si", "Si", "Si", "H", "H", "H", "H", "H", "H", "H", "H", "H", "H", "H", "H", "H", "H", "H", "H", "Si", "Si", "Si", "Si", "Si", "Si", "Si", "Si", "Si", "Si", "Si", "Si", "Si", "Si", "Si", "Si", "Si", "Si", "Si", "Si", "Si", "Si", "Si", "Si", "Si", "Si", "Si", "Si", "Si", "Si", "Si", "Si", "Si", "Si", "Si", "Si", "Si", "Si", "Si", "Si", "H", "H", "H", "H", "H", "H", "H", "H", "H", "Cl"], "positions": [[5.436, 5.436, 2.928], [8.154, 8.154, 2.928], [5.436, 0.0, 2.928], [8.154, 2.718, 2.928], [0.0, 5.436, 2.928], [2.718, 8.154, 2.928], [0.0, 0.0, 2.928], [2.718, 2.718, 2.928], [9.513, 6.795, 4.287], [1.359, 9.513, 4.287], [9.513, 1.359, 4.287], [1.359, 4.077, 4.287], [4.077, 6.795, 4.287], [6.795, 9.513, 4.287], [4.077, 1.359, 4.287], [6.795, 4.077, 4.287], [4.63, 4.63, 2.006], [6.242, 6.242, 2.006], [7.348, 7.348, 2.006], [8.959, 8.959, 2.006], [4.632, 10.068, 2.0], [6.239, 0.804, 2.0], [7.35, 1.914, 2.0], [8.957, 3.522, 2.0], [0.804, 6.239, 2.0], [10.068, 4.632, 2.0], [3.522, 8.957, 2.0], [1.914, 7.35, 2.0], [0.806, 0.806, 2.006], [10.066, 10.066, 2.006], [1.912, 1.912, 2.006], [3.524, 3.524, 2.006], [8.176, 5.415, 5.64], [0.018, 8.147, 5.644], [8.149, 0.017, 5.644], [10.846, 2.743, 5.644], [2.702, 5.44, 5.645], [5.413, 8.177, 5.641], [2.742, 10.847, 5.643], [5.439, 2.703, 5.644], [1.36, 6.794, 7.042], [4.077, 9.51, 7.081], [1.359, 1.36, 6.916], [4.05, 4.051, 6.964], [6.794, 6.795, 6.915], [9.54, 9.538, 6.959], [6.794, 1.36, 7.039], [9.51, 4.082, 7.081], [0.009, 5.462, 8.453], [2.712, 8.123, 8.452], [0.044, 0.036, 8.297], [2.676, 2.675, 8.302], [5.433, 5.433, 8.232], [8.162, 8.156, 8.229], [5.46, 0.011, 8.447], [8.121, 2.715, 8.447], [4.153, 6.715, 9.719], [6.862, 9.434, 9.706], [4.041, 1.405, 9.734], [6.715, 4.152, 9.72], [9.44, 6.871, 9.719], [1.318, 9.547, 9.734], [9.551, 1.323, 9.719], [1.403, 4.037, 9.735], [3.225, 4.929, 10.947], [5.945, 7.644, 10.935], [2.814, -0.094, 11.064], [4.934, 3.222, 10.95], [7.647, 5.944, 10.934], [10.37, 8.654, 10.944], [8.658, 10.364, 10.91], [-0.097, 2.809, 11.067], [5.581, 8.017, 12.33], [8.012, 5.579, 12.332], [0.568, 2.133, 12.208], [-1.074, 3.782, 11.632], [2.138, 0.578, 12.201], [10.705, 8.3, 12.353], [3.786, -1.067, 11.639], [5.316, 2.859, 12.345], [2.862, 5.312, 12.341], [8.11, 10.898, 12.846]], "held_atoms": [0, 1, 2, 3, 4, 5, 6, 7, 8, 9, 10, 11, 12, 13, 14, 15, 16, 17, 18, 19, 20, 21, 22, 23, 24, 25, 26, 27, 28, 29, 30, 31], "kicked_atoms": [81], "direction_of_the_kick": [0, 0, 1], "moves_of_over_0.2_Å_by_the_end_of_the_trial_at_5.014_eV": {"Si 50": [-0.12, 0.02, 0.17], "Si 53": [-0.02, 0.12, 0.17], "Si 57": [0.03, 0.09, 0.27], "Si 62": [-0.09, -0.02, 0.27], "Si 69": [0.03, -0.03, 0.24], "Si 70": [0.06, -0.06, 0.26], "H 77": [0.09, -0.09, 0.21], "Cl 81": [0.35, -0.33, 2.99]}}, "run_times": ["r²SCAN relaxation in VASP (82 atoms): 261 s on 32 vCPUs (AMD EPYC).", "single point in VASP (r²SCAN), 9 runs (81 to 82 atoms): 91 to 546 s each on 32 vCPUs (AMD EPYC, Intel Xeon).", "single points of a free atom or molecule in VASP, in several spin states (r²SCAN), 2 runs (1 atoms): 31 to 45 s each on 16 vCPUs (AMD EPYC).", "a leg of a r²SCAN trajectory in VASP, 3 runs (82 atoms): 2,439 to 4,483 s each on 32 vCPUs (AMD EPYC, Intel Xeon).", "single points in VASP (r²SCAN, r²SCAN+rVV10, PBEsol, RPBE), 2 runs (81 to 82 atoms): 163 to 267 s each on 32 vCPUs (AMD EPYC).", "single points of a free atom or molecule in VASP, in several spin states (r²SCAN, r²SCAN+rVV10, PBEsol, RPBE) (1 atoms): 41 s on 16 vCPUs (AMD EPYC).", "r²SCAN single point in VASP, with Bader's charges by critic2 (82 atoms): 147 s on 32 vCPUs (AMD EPYC).", "single points in VASP (r²SCAN, HSE06), 2 runs (81 to 82 atoms): 595 to 1,191 s each on 32 vCPUs (AMD EPYC).", "single points of a free atom or molecule in VASP, in several spin states (r²SCAN, HSE06) (1 atoms): 42 s on 16 vCPUs (Intel Xeon)."]}